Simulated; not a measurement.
{"formula": "ZnSn(SO4)2", "space_group": "R-3", "property": "refractive index and optical absorption", "method": {"name": "r²SCAN by independent particles, moved to HSE06's gap, without excitons, local fields, phonons or spin–orbit coupling", "program": "dft", "known_error": "In our tests on 54 crystals with direct gaps over 1.2 eV, it missed the refractive index measured below the gap by 3% on average, while Abbe numbers were about a quarter too high, and absorption near the edge was often only half the measured."}, "notes": ["Coordinates of k are in the reciprocal axes of the conventional cell.", "The remaining notes are on the crystal's structure and ground state.", "The gap in r²SCAN is typically 20 to 30% too narrow, by our tests."], "caution": "Some of these results are doubtful; see the notes after them.", "values": {"refractive_index_at_long_wavelengths": 1.85, "electronic_permittivity": 3.44, "refractive_index_at_589_nm": 1.88, "refractive_index_at_589_nm_by_polarisation": {"across c": 1.89, "along c": 1.86}, "birefringence_at_long_wavelengths": 0.03, "birefringence_at_589_nm": 0.032, "abbe_number": 42, "onset_of_direct_absorption_at_1_per_μm_eV": 6.15, "onset_above_band_gap_eV": 0.56, "onset_of_direct_absorption_at_10_per_μm_eV": 6.29, "direct_absorption_at_589_nm_per_μm": 0, "efficiency_of_an_ideal_solar_cell_0.5_μm_thick_by_direct_absorption_percent": 0.0}, "structure": {"cell": {"a": 4.791, "c": 21.329}, "sites": [["Zn", "3a", 0, 0, 0], ["Sn", "3b", 0, 0, 0.5], ["S", "6c", 0, 0, 0.2534], ["O", "6c", 0, 0, 0.1835], ["O", "18f", 0.0079, 0.298, 0.7255]], "relaxed_in": "r²SCAN", "starting_structure": "a calculated one from the Alexandria database"}, "ground_state": {"method": "r²SCAN", "program": "dft", "energy_above_hull_meV_per_atom": 65, "magnetic_order": "none"}, "notes_on_the_results": {"notes": ["Every transition is moved up by 1.14 eV, which makes the least direct gap 6.07 eV, as in HSE06. The band gap in HSE06 is 5.59 eV, and without phonons nothing is absorbed between the two.", "The transition across r²SCAN's least direct gap, at the zone-boundary point k = (0, 0, 1.5), is forbidden or nearly so: its Kane energy 2|p|²/m is under 0.01 eV. The first transition at that point whose mean Kane energy is 1 eV or more lies 0.65 eV higher.", "Some polarisation reaches 1 per μm at 6.12 eV, and at 6.23 eV all of them do, a spread of 0.11 eV. By axis, it is first reached at 6.23 eV across c and 6.12 eV along c.", "Up to 13 eV, the mean ε₂, smoothed by 0.1 eV, has peaks of 5.1 at 7.3 eV, 4.3 at 11.3 eV and 4.3 at 12.2 eV.", "Spin–orbit coupling, which is left out, narrows the least direct gap by 0.09 eV, and may move the onsets by as much.", "The onsets share the error of HSE06's gap. In our tests on crystals other than halides to which it gave 4 to 6 eV, HSE06 missed 14 measured band gaps by 0.4 eV on average, nearly always too narrow, and 28 edges of absorption by as much, either way."]}, "run_times": {"this_property": ["HSE06 single point with band energies (12 atoms, 32 k-points, bands at 1 k-point): 10 s on 16 vCPUs (AMD EPYC).", "r²SCAN single point with independent-particle optics, 2 runs (12 atoms, 108 k-points): 11 s (1 k-point for the optics, 22 empty bands) and 8.5 min (33 empty bands, k·p interpolation between the k-points) on 4 vCPUs (AMD EPYC).", "Together these used 37 vCPU-minutes."]}}